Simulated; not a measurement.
{"formula": "C12H19Cl3N2O", "space_group": "P1", "property": "electric field gradients and quadrupole couplings", "method": {"name": "r²SCAN+rVV10", "program": "dft", "known_error": "In our tests on 74 crystals, 83 quadrupole couplings of various elements lay typically 10% from the measured ones, and within 25% four times in five, though small ones can be far off."}, "notes": ["The gradients are for atoms at rest. Vzz is the tensor's principal value of largest size. A coupling is the size of eQVzz/h, for the isotope's tabulated quadrupole moment Q (Stone, IAEA, INDC(NDS)-0833, 2021). A site's number counts its element's sites in the structure's order.", "Our tests had no ²H, and no ¹⁴N in a molecule. Where water or a CH₃, NH₃ or NH₄ group turns, a measured coupling is an average, and can be far smaller.", "The remaining notes are on the crystal's structure and ground state.", "In a crystal of molecules, the gap in r²SCAN+rVV10 was typically 35 to 45% narrower than by G₀W₀ in our tests."], "caution": "Some of these results are doubtful; see the notes after them.", "values": {"sites": {"C1": {"Vzz_1e21_V_per_m2": 0.72, "asymmetry": 0.17}, "C2": {"Vzz_1e21_V_per_m2": 0.75, "asymmetry": 0.2}, "C3": {"Vzz_1e21_V_per_m2": -1.86, "asymmetry": 0.84}, "C4": {"Vzz_1e21_V_per_m2": -1.79, "asymmetry": 0.68}, "C5": {"Vzz_1e21_V_per_m2": 2.55, "asymmetry": 0.3}, "C6": {"Vzz_1e21_V_per_m2": 2.13, "asymmetry": 0.38}, "C7": {"Vzz_1e21_V_per_m2": 3.52, "asymmetry": 0.63}, "C8": {"Vzz_1e21_V_per_m2": 2.96, "asymmetry": 0.47}, "C9": {"Vzz_1e21_V_per_m2": 3.44, "asymmetry": 0.19}, "C10": {"Vzz_1e21_V_per_m2": 3.29, "asymmetry": 0.72}, "C11": {"Vzz_1e21_V_per_m2": 3.71, "asymmetry": 0.04}, "C12": {"Vzz_1e21_V_per_m2": 2.49, "asymmetry": 0.35}, "C13": {"Vzz_1e21_V_per_m2": 0.86, "asymmetry": 0.21}, "C14": {"Vzz_1e21_V_per_m2": 0.83, "asymmetry": 0.45}, "C15": {"Vzz_1e21_V_per_m2": 0.85, "asymmetry": 0.44}, "C16": {"Vzz_1e21_V_per_m2": 0.87, "asymmetry": 0.25}, "C17": {"Vzz_1e21_V_per_m2": 2.52, "asymmetry": 0.23}, "C18": {"Vzz_1e21_V_per_m2": 3.78, "asymmetry": 0.04}, "C19": {"Vzz_1e21_V_per_m2": 3.23, "asymmetry": 0.69}, "C20": {"Vzz_1e21_V_per_m2": 3.46, "asymmetry": 0.19}, "C21": {"Vzz_1e21_V_per_m2": 3.39, "asymmetry": 0.4}, "C22": {"Vzz_1e21_V_per_m2": 3.52, "asymmetry": 0.67}, "C23": {"Vzz_1e21_V_per_m2": 1.8, "asymmetry": 0.44}, "C24": {"Vzz_1e21_V_per_m2": 2.44, "asymmetry": 0.34}, "H1": {"Vzz_1e21_V_per_m2": 2.78, "asymmetry": 0.03, "isotope": "2H", "quadrupole_coupling_size_MHz": 0.192, "highest_NQR_line_MHz": 0.146}, "H2": {"Vzz_1e21_V_per_m2": 3.56, "asymmetry": 0.14, "isotope": "2H", "quadrupole_coupling_size_MHz": 0.246, "highest_NQR_line_MHz": 0.193}, "H3": {"Vzz_1e21_V_per_m2": 2.5, "asymmetry": 0.04, "isotope": "2H", "quadrupole_coupling_size_MHz": 0.173, "highest_NQR_line_MHz": 0.131}, "H4": {"Vzz_1e21_V_per_m2": 2.72, "asymmetry": 0.08, "isotope": "2H", "quadrupole_coupling_size_MHz": 0.188, "highest_NQR_line_MHz": 0.145}, "H5": {"Vzz_1e21_V_per_m2": 2.82, "asymmetry": 0.04, "isotope": "2H", "quadrupole_coupling_size_MHz": 0.195, "highest_NQR_line_MHz": 0.148}, "H6": {"Vzz_1e21_V_per_m2": 2.76, "asymmetry": 0.04, "isotope": "2H", "quadrupole_coupling_size_MHz": 0.191, "highest_NQR_line_MHz": 0.145}, "H7": {"Vzz_1e21_V_per_m2": 3.28, "asymmetry": 0.16, "isotope": "2H", "quadrupole_coupling_size_MHz": 0.226, "highest_NQR_line_MHz": 0.179}, "H8": {"Vzz_1e21_V_per_m2": 2.18, "asymmetry": 0.08, "isotope": "2H", "quadrupole_coupling_size_MHz": 0.151, "highest_NQR_line_MHz": 0.116}, "H9": {"Vzz_1e21_V_per_m2": 2.7, "asymmetry": 0.09, "isotope": "2H", "quadrupole_coupling_size_MHz": 0.187, "highest_NQR_line_MHz": 0.144}, "H10": {"Vzz_1e21_V_per_m2": 3.41, "asymmetry": 0.16, "isotope": "2H", "quadrupole_coupling_size_MHz": 0.236, "highest_NQR_line_MHz": 0.186}, "H11": {"Vzz_1e21_V_per_m2": 2.75, "asymmetry": 0.04, "isotope": "2H", "quadrupole_coupling_size_MHz": 0.19, "highest_NQR_line_MHz": 0.144}, "H12": {"Vzz_1e21_V_per_m2": 2.67, "asymmetry": 0.06, "isotope": "2H", "quadrupole_coupling_size_MHz": 0.185, "highest_NQR_line_MHz": 0.142}, "H13": {"Vzz_1e21_V_per_m2": 2.81, "asymmetry": 0.03, "isotope": "2H", "quadrupole_coupling_size_MHz": 0.194, "highest_NQR_line_MHz": 0.147}, "H14": {"Vzz_1e21_V_per_m2": 2.8, "asymmetry": 0.03, "isotope": "2H", "quadrupole_coupling_size_MHz": 0.194, "highest_NQR_line_MHz": 0.147}, "H15": {"Vzz_1e21_V_per_m2": 2.8, "asymmetry": 0.03, "isotope": "2H", "quadrupole_coupling_size_MHz": 0.193, "highest_NQR_line_MHz": 0.146}, "H16": {"Vzz_1e21_V_per_m2": 2.31, "asymmetry": 0.08, "isotope": "2H", "quadrupole_coupling_size_MHz": 0.159, "highest_NQR_line_MHz": 0.123}, "H17": {"Vzz_1e21_V_per_m2": 2.85, "asymmetry": 0.06, "isotope": "2H", "quadrupole_coupling_size_MHz": 0.197, "highest_NQR_line_MHz": 0.15}, "H18": {"Vzz_1e21_V_per_m2": 3.52, "asymmetry": 0.17, "isotope": "2H", "quadrupole_coupling_size_MHz": 0.243, "highest_NQR_line_MHz": 0.193}, "H19": {"Vzz_1e21_V_per_m2": 2.72, "asymmetry": 0.04, "isotope": "2H", "quadrupole_coupling_size_MHz": 0.188, "highest_NQR_line_MHz": 0.143}, "H20": {"Vzz_1e21_V_per_m2": 2.73, "asymmetry": 0.03, "isotope": "2H", "quadrupole_coupling_size_MHz": 0.188, "highest_NQR_line_MHz": 0.143}, "H21": {"Vzz_1e21_V_per_m2": 2.72, "asymmetry": 0.03, "isotope": "2H", "quadrupole_coupling_size_MHz": 0.188, "highest_NQR_line_MHz": 0.143}, "H22": {"Vzz_1e21_V_per_m2": 2.72, "asymmetry": 0.04, "isotope": "2H", "quadrupole_coupling_size_MHz": 0.188, "highest_NQR_line_MHz": 0.143}, "H23": {"Vzz_1e21_V_per_m2": 2.79, "asymmetry": 0.03, "isotope": "2H", "quadrupole_coupling_size_MHz": 0.193, "highest_NQR_line_MHz": 0.146}, "H24": {"Vzz_1e21_V_per_m2": 2.83, "asymmetry": 0.08, "isotope": "2H", "quadrupole_coupling_size_MHz": 0.195, "highest_NQR_line_MHz": 0.15}, "H25": {"Vzz_1e21_V_per_m2": 2.3, "asymmetry": 0.06, "isotope": "2H", "quadrupole_coupling_size_MHz": 0.159, "highest_NQR_line_MHz": 0.122}, "H26": {"Vzz_1e21_V_per_m2": 2.57, "asymmetry": 0.04, "isotope": "2H", "quadrupole_coupling_size_MHz": 0.178, "highest_NQR_line_MHz": 0.135}, "H27": {"Vzz_1e21_V_per_m2": 2.8, "asymmetry": 0.03, "isotope": "2H", "quadrupole_coupling_size_MHz": 0.193, "highest_NQR_line_MHz": 0.147}, "H28": {"Vzz_1e21_V_per_m2": 2.81, "asymmetry": 0.03, "isotope": "2H", "quadrupole_coupling_size_MHz": 0.194, "highest_NQR_line_MHz": 0.147}, "H29": {"Vzz_1e21_V_per_m2": 2.72, "asymmetry": 0.07, "isotope": "2H", "quadrupole_coupling_size_MHz": 0.188, "highest_NQR_line_MHz": 0.144}, "H30": {"Vzz_1e21_V_per_m2": 2.75, "asymmetry": 0.04, "isotope": "2H", "quadrupole_coupling_size_MHz": 0.19, "highest_NQR_line_MHz": 0.144}, "H31": {"Vzz_1e21_V_per_m2": 2.72, "asymmetry": 0.08, "isotope": "2H", "quadrupole_coupling_size_MHz": 0.188, "highest_NQR_line_MHz": 0.145}, "H32": {"Vzz_1e21_V_per_m2": 3.36, "asymmetry": 0.15, "isotope": "2H", "quadrupole_coupling_size_MHz": 0.232, "highest_NQR_line_MHz": 0.183}, "H33": {"Vzz_1e21_V_per_m2": 2.41, "asymmetry": 0.04, "isotope": "2H", "quadrupole_coupling_size_MHz": 0.167, "highest_NQR_line_MHz": 0.127}, "H34": {"Vzz_1e21_V_per_m2": 2.77, "asymmetry": 0.04, "isotope": "2H", "quadrupole_coupling_size_MHz": 0.191, "highest_NQR_line_MHz": 0.145}, "H35": {"Vzz_1e21_V_per_m2": 2.82, "asymmetry": 0.05, "isotope": "2H", "quadrupole_coupling_size_MHz": 0.195, "highest_NQR_line_MHz": 0.148}, "H36": {"Vzz_1e21_V_per_m2": 2.66, "asymmetry": 0.08, "isotope": "2H", "quadrupole_coupling_size_MHz": 0.184, "highest_NQR_line_MHz": 0.142}, "H37": {"Vzz_1e21_V_per_m2": 2.78, "asymmetry": 0.03, "isotope": "2H", "quadrupole_coupling_size_MHz": 0.192, "highest_NQR_line_MHz": 0.146}, "H38": {"Vzz_1e21_V_per_m2": 3.06, "asymmetry": 0.16, "isotope": "2H", "quadrupole_coupling_size_MHz": 0.211, "highest_NQR_line_MHz": 0.167}, "O1": {"Vzz_1e21_V_per_m2": 16.9, "asymmetry": 0.96, "isotope": "17O", "quadrupole_coupling_size_MHz": 10.5, "highest_NQR_line_MHz": 2.79}, "O2": {"Vzz_1e21_V_per_m2": -16.3, "asymmetry": 0.96, "isotope": "17O", "quadrupole_coupling_size_MHz": 10.1, "highest_NQR_line_MHz": 2.68}, "N1": {"Vzz_1e21_V_per_m2": -7.71, "asymmetry": 0.38, "isotope": "14N", "quadrupole_coupling_size_MHz": 3.81, "highest_NQR_line_MHz": 3.22}, "N2": {"Vzz_1e21_V_per_m2": 2.67, "asymmetry": 0.82, "isotope": "14N", "quadrupole_coupling_size_MHz": 1.32, "highest_NQR_line_MHz": 1.26}, "N3": {"Vzz_1e21_V_per_m2": 2.48, "asymmetry": 0.8, "isotope": "14N", "quadrupole_coupling_size_MHz": 1.22, "highest_NQR_line_MHz": 1.16}, "N4": {"Vzz_1e21_V_per_m2": -7.4, "asymmetry": 0.49, "isotope": "14N", "quadrupole_coupling_size_MHz": 3.66, "highest_NQR_line_MHz": 3.19}, "Cl1": {"Vzz_1e21_V_per_m2": 35.4, "asymmetry": 0.1, "Vzz_axis": "towards a neighbouring C", "isotope": "35Cl", "quadrupole_coupling_size_MHz": 69.9, "highest_NQR_line_MHz": 35.0}, "Cl2": {"Vzz_1e21_V_per_m2": 34.5, "asymmetry": 0.11, "Vzz_axis": "towards a neighbouring C", "isotope": "35Cl", "quadrupole_coupling_size_MHz": 68.1, "highest_NQR_line_MHz": 34.1}, "Cl3": {"Vzz_1e21_V_per_m2": 3.85, "asymmetry": 0.16, "Vzz_axis": "towards a neighbouring H", "isotope": "35Cl", "quadrupole_coupling_size_MHz": 7.61, "highest_NQR_line_MHz": 3.82}, "Cl4": {"Vzz_1e21_V_per_m2": 2.36, "asymmetry": 0.54, "Vzz_axis": "at 29° to the line to its nearest atom, an H", "isotope": "35Cl", "quadrupole_coupling_size_MHz": 4.66, "highest_NQR_line_MHz": 2.44}, "Cl5": {"Vzz_1e21_V_per_m2": 34.4, "asymmetry": 0.11, "Vzz_axis": "towards a neighbouring C", "isotope": "35Cl", "quadrupole_coupling_size_MHz": 67.9, "highest_NQR_line_MHz": 34.0}, "Cl6": {"Vzz_1e21_V_per_m2": 35.2, "asymmetry": 0.09, "Vzz_axis": "towards a neighbouring C", "isotope": "35Cl", "quadrupole_coupling_size_MHz": 69.6, "highest_NQR_line_MHz": 34.9}}}, "structure": {"cell": {"a": 6.847, "b": 9.072, "c": 11.712, "alpha": 76.67, "beta": 88.15, "gamma": 86.66}, "sites": [["C", "1a", 0, 0, 0], ["C", "1a", 0.0058, 0.474, 0.9117], ["C", "1a", 0.0077, 0.3306, 0.6008], ["C", "1a", 0.0085, 0.1444, 0.3094], ["C", "1a", 0.0791, 0.0571, 0.6589], ["C", "1a", 0.1025, 0.4484, 0.2975], ["C", "1a", 0.1285, 0.2042, 0.652], ["C", "1a", 0.1424, 0.6126, 0.2937], ["C", "1a", 0.1734, 0.6969, 0.166], ["C", "1a", 0.1842, 0.1804, 0.3526], ["C", "1a", 0.2115, 0.9645, 0.0374], ["C", "1a", 0.2314, 0.3285, 0.3478], ["C", "1a", 0.3075, 0.1068, 0.051], ["C", "1a", 0.3311, 0.8911, 0.9519], ["C", "1a", 0.6746, 0.5835, 0.9589], ["C", "1a", 0.6987, 0.371, 0.8563], ["C", "1a", 0.7769, 0.1525, 0.5636], ["C", "1a", 0.7952, 0.5116, 0.8729], ["C", "1a", 0.8292, 0.2993, 0.5582], ["C", "1a", 0.8449, 0.7792, 0.7464], ["C", "1a", 0.851, 0.8691, 0.6189], ["C", "1a", 0.8852, 0.2689, 0.2572], ["C", "1a", 0.9018, 0.03, 0.6142], ["C", "1a", 0.9284, 0.4174, 0.2516], ["H", "1a", 0.005, 0.3944, 0.9972], ["H", "1a", -0.002, 0.5573, 0.5312], ["H", "1a", 0.0093, 0.6642, 0.3267], ["H", "1a", 0.0408, 0.6944, 0.1177], ["H", "1a", 0.0795, 0.5742, 0.9205], ["H", "1a", 0.0917, 0.4222, 0.8496], ["H", "1a", 0.113, 0.7806, 0.5857], ["H", "1a", 0.1234, 0.9041, 0.2152], ["H", "1a", 0.1827, 0.964, 0.6948], ["H", "1a", 0.1957, 0.4936, 0.6123], ["H", "1a", 0.2312, 0.1579, 0.1169], ["H", "1a", 0.2972, 0.644, 0.1266], ["H", "1a", 0.2615, 0.7943, 0.933], ["H", "1a", 0.3051, 0.19, 0.9673], ["H", "1a", 0.3473, 0.9741, 0.8691], ["H", "1a", 0.3603, 0.8549, 0.1884], ["H", "1a", 0.3664, 0.3504, 0.3851], ["H", "1a", 0.4177, 0.6529, 0.3209], ["H", "1a", 0.4596, 0.0789, 0.0766], ["H", "1a", 0.4764, 0.8541, 0.9866], ["H", "1a", 0.5305, 0.6228, 0.9232], ["H", "1a", 0.5477, 0.4003, 0.8291], ["H", "1a", 0.6553, 0.4985, 0.0403], ["H", "1a", 0.6384, 0.1344, 0.528], ["H", "1a", 0.6501, 0.628, 0.7212], ["H", "1a", 0.7066, 0.8695, 0.5813], ["H", "1a", 0.6983, 0.2866, 0.9394], ["H", "1a", 0.745, 0.678, 0.9807], ["H", "1a", 0.7333, 0.8316, 0.795], ["H", "1a", 0.7769, 0.3208, 0.7905], ["H", "1a", 0.8223, 0.509, 0.2165], ["H", "1a", 0.827, 0.9809, 0.2917], ["H", "1a", 0.8868, 0.574, 0.697], ["H", "1a", 0.9155, 0.055, 0.0607], ["H", "1a", 0.926, 0.8983, 0.9951], ["H", "1a", 0.9875, 0.7763, 0.786], ["H", "1a", 0.9985, 0.0762, 0.9129], ["H", "1a", 1.0004, 0.9223, 0.3924], ["O", "1a", 0.2967, 0.6277, 0.3663], ["O", "1a", 0.983, 0.7964, 0.5496], ["N", "1a", 0.0538, 0.4766, 0.5985], ["N", "1a", 0.2173, 0.8576, 0.1585], ["N", "1a", 0.7929, 0.6209, 0.7525], ["N", "1a", 0.9658, -0.0046, 0.3142], ["Cl", "1a", 0.3447, 0.0297, 0.4142], ["Cl", "1a", 0.3513, 0.237, 0.706], ["Cl", "1a", 0.3573, 0.6971, 0.6955], ["Cl", "1a", 0.6527, 0.7807, 0.2169], ["Cl", "1a", 0.6644, 0.233, 0.2022], ["Cl", "1a", 0.6718, 0.4523, 0.4984]], "relaxed_in": "r²SCAN+rVV10", "starting_structure": "a measured one from the Crystallography Open Database"}, "ground_state": {"method": "r²SCAN+rVV10", "program": "dft", "energy_above_hull_meV_per_atom": 175, "magnetic_order": "none"}, "notes_on_the_results": {"notes": ["By Löwdin's projections, Cl1's p orbital along the axis of Vzz holds 1.27 electrons, and the two across it 1.93 each on average; Cl2's p orbital along the axis of Vzz holds 1.28 electrons, and the two across it 1.93 each on average; Cl6's p orbital along the axis of Vzz holds 1.26 electrons, and the two across it 1.93 each on average. These counts move charge from anions to cations, so they compare only between sites with like neighbours, and to about 0.03 electron. In our tests such counts followed large changes of a gradient, but not always those of about 10%.", "Where the asymmetry is near 1, Vzz's sign and axis say little."]}, "run_times": {"this_property": ["r²SCAN+rVV10 single point with electric field gradients (74 atoms, 60 k-points): 46 s on 16 vCPUs (AMD EPYC).", "r²SCAN+rVV10 single point (74 atoms, 60 k-points): 59 s on 16 vCPUs (AMD EPYC).", "Together these used 28 vCPU-minutes."]}}